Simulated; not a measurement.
{"material": "amorphous Ba₂Ta₂O₇ on GaN", "family": "amorphous insulators on GaN and silicon carbide", "design": {"channel": "GaN", "host": "Ba", "guest": "Ta", "share": 0.5, "nitrogen": 0}, "what": "one periodic stack of amorphous Ba₂Ta₂O₇ and GaN(0001), with two interfaces", "formula": "Ba18Ga120Ta18H18N120O72", "method": "Quenched from the melt with the learned potential PET-MAD, and partly relaxed in r²SCAN with the channel's inner planes held. The barriers use this stack's line-up, HSE06 edges for the channel, and dielectric-dependent PBE0 edges for the vibrating glass. The channel is two mirrored halves, whose backs are capped with hydrogen and face each other across a gap.", "check_against_measurements": {"summary": "Barriers for holes were compared with 18 photoemission values from three groups, mostly of simple oxides on GaN. A change of insulator within one group's values was 0.63 eV off, against 1.03 eV for predicting no change, but among the metal oxides alone it was hardly better than predicting no change. Barriers for electrons failed the same check (1.6 eV off, no better than no change), and oxynitrides, the interface's own dipole and the other properties are unchecked.", "properties": {"barrier for holes": {"bar": "missed, with an error in a change of 0.63 eV, where 0.5 was allowed and predicting no change gives 1.03", "least_change_taken_as_resolved": "0.65 eV"}}, "failed": {"barrier for electrons": "an error in a change of 1.63 eV, against a bar of 0.50 and 1.60 for predicting no change"}}, "known_limit": "Against 12 measured cases on GaN and SiC, ten of this method's conduction edges were within about 0.8 eV, as often high as low. MgO's was about 3 eV too low, and that of an oxide of Al and Ti 1.5 eV too high. So a change in the barrier for electrons between insulators was no better than predicting none.", "caveats": ["By our own rule, a cell is partly crystallised if its cations' strongest Bragg peak is over half a perfect crystal's. Glassy ones have 0.15 to 0.4 of it, and some lie between.", "The hybrid's gaps of these glasses can miss those of real films by about 2 eV either way. Silica's is 9.9 eV against a measured 8.9 (Afanas'ev and Stesmans, 2000), and MgO's barriers on GaN are 2.3 eV for holes and 0.1 for electrons, against a measured 1.2 and 2.8 (Supardan and colleagues, 2019)."], "against_photoemission": "This very pair wasn't compared. In the check's Ta₂O₅ on GaN, the insulator's conduction edge over the channel's valence edge is 0.78 eV above one group's measured value, and the barrier for holes is 0.44 eV above one group's measured value. This design may miss by another amount.", "quench_ps": 13.8, "partly_crystallised": false, "strongest_bragg_peak_of_the_cations": 0.293, "barriers_ev": {"electrons": 2.063, "holes": 1.0}, "r2scan_gap_at_one_k_point_ev": 2.274, "largest_force_left_ev_angstrom": 0.035, "structure_from_learned_potential": {"lattice_angstrom": [[9.567, 5.524, 0.0], [-9.567, 5.524, 0.0], [0.0, 0.0, 50.558]], "sites_fractional": [["Ga", 0.9968, 0.5013, 0.558], ["Ga", 0.168, 0.8314, 0.5556], ["Ga", 0.9953, 0.9955, 0.5554], ["Ga", 0.1723, 0.3304, 0.5554], ["Ga", 0.3345, 0.6669, 0.5571], ["Ga", 0.3291, 0.1614, 0.5531], ["Ga", 0.5171, 0.5012, 0.5544], ["Ga", 0.662, 0.8335, 0.5563], ["Ga", 0.5009, 0.9996, 0.5542], ["Ga", 0.6661, 0.3487, 0.553], ["Ga", 0.818, 0.6489, 0.5536], ["Ga", 0.8338, 0.1716, 0.5544], ["N", 0.167, 0.6638, 0.5436], ["N", 0.3332, 0.9974, 0.5414], ["N", 0.1615, 0.1604, 0.5415], ["N", 0.3422, 0.5011, 0.5446], ["N", 0.4979, 0.8322, 0.5421], ["N", 0.4922, 0.3274, 0.5407], ["N", 0.668, 0.6749, 0.5411], ["N", 0.8299, 0.9999, 0.5434], ["N", 0.6651, 0.1744, 0.5429], ["N", 0.8383, 0.4987, 0.54], ["N", 0.9931, 0.8243, 0.5446], ["N", 0.0063, 0.3371, 0.5437], ["Ga", 0.1666, 0.6658, 0.5047], ["Ga", 0.3335, 0.9994, 0.5033], ["Ga", 0.1659, 0.1661, 0.5034], ["Ga", 0.3348, 0.5007, 0.5047], ["Ga", 0.4994, 0.8325, 0.5038], ["Ga", 0.4988, 0.3325, 0.5026], ["Ga", 0.6667, 0.6683, 0.5031], ["Ga", 0.8325, 0.9994, 0.5042], ["Ga", 0.6662, 0.1677, 0.5038], ["Ga", 0.835, 0.4999, 0.5025], ["Ga", 0.9994, 0.8321, 0.5045], ["Ga", 0.0013, 0.3349, 0.5045], ["N", 0.0, 0.5, 0.4909], ["N", 0.1667, 0.8333, 0.4909], ["N", 0.0, 0.0, 0.4909], ["N", 0.1667, 0.3333, 0.4909], ["N", 0.3333, 0.6667, 0.4909], ["N", 0.3333, 0.1667, 0.4909], ["N", 0.5, 0.5, 0.4909], ["N", 0.6667, 0.8333, 0.4909], ["N", 0.5, 0.0, 0.4909], ["N", 0.6667, 0.3333, 0.4909], ["N", 0.8333, 0.6667, 0.4909], ["N", 0.8333, 0.1667, 0.4909], ["Ga", 0.0, 0.5, 0.4522], ["Ga", 0.1667, 0.8333, 0.4522], ["Ga", 0.0, 0.0, 0.4522], ["Ga", 0.1667, 0.3333, 0.4522], ["Ga", 0.3333, 0.6667, 0.4522], ["Ga", 0.3333, 0.1667, 0.4522], ["Ga", 0.5, 0.5, 0.4522], ["Ga", 0.6667, 0.8333, 0.4522], ["Ga", 0.5, 0.0, 0.4522], ["Ga", 0.6667, 0.3333, 0.4522], ["Ga", 0.8333, 0.6667, 0.4522], ["Ga", 0.8333, 0.1667, 0.4522], ["N", 0.1667, 0.6667, 0.4396], ["N", 0.3333, 1.0, 0.4396], ["N", 0.1667, 0.1667, 0.4396], ["N", 0.3333, 0.5, 0.4396], ["N", 0.5, 0.8333, 0.4396], ["N", 0.5, 0.3333, 0.4396], ["N", 0.6667, 0.6667, 0.4396], ["N", 0.8333, 1.0, 0.4396], ["N", 0.6667, 0.1667, 0.4396], ["N", 0.8333, 0.5, 0.4396], ["N", 0.0, 0.8333, 0.4396], ["N", 1.0, 0.3333, 0.4396], ["Ga", 0.1667, 0.6667, 0.4009], ["Ga", 0.3333, 1.0, 0.4009], ["Ga", 0.1667, 0.1667, 0.4009], ["Ga", 0.3333, 0.5, 0.4009], ["Ga", 0.5, 0.8333, 0.4009], ["Ga", 0.5, 0.3333, 0.4009], ["Ga", 0.6667, 0.6667, 0.4009], ["Ga", 0.8333, 1.0, 0.4009], ["Ga", 0.6667, 0.1667, 0.4009], ["Ga", 0.8333, 0.5, 0.4009], ["Ga", 0.0, 0.8333, 0.4009], ["Ga", 1.0, 0.3333, 0.4009], ["N", 0.0, 0.5, 0.3882], ["N", 0.1667, 0.8333, 0.3882], ["N", 0.0, 0.0, 0.3882], ["N", 0.1667, 0.3333, 0.3882], ["N", 0.3333, 0.6667, 0.3882], ["N", 0.3333, 0.1667, 0.3882], ["N", 0.5, 0.5, 0.3882], ["N", 0.6667, 0.8333, 0.3882], ["N", 0.5, 0.0, 0.3882], ["N", 0.6667, 0.3333, 0.3882], ["N", 0.8333, 0.6667, 0.3882], ["N", 0.8333, 0.1667, 0.3882], ["Ga", 0.0, 0.5, 0.3495], ["Ga", 0.1667, 0.8333, 0.3495], ["Ga", 0.0, 0.0, 0.3495], ["Ga", 0.1667, 0.3333, 0.3495], ["Ga", 0.3333, 0.6667, 0.3495], ["Ga", 0.3333, 0.1667, 0.3495], ["Ga", 0.5, 0.5, 0.3495], ["Ga", 0.6667, 0.8333, 0.3495], ["Ga", 0.5, 0.0, 0.3495], ["Ga", 0.6667, 0.3333, 0.3495], ["Ga", 0.8333, 0.6667, 0.3495], ["Ga", 0.8333, 0.1667, 0.3495], ["N", 0.1667, 0.6667, 0.3368], ["N", 0.3333, 1.0, 0.3368], ["N", 0.1667, 0.1667, 0.3368], ["N", 0.3333, 0.5, 0.3368], ["N", 0.5, 0.8333, 0.3368], ["N", 0.5, 0.3333, 0.3368], ["N", 0.6667, 0.6667, 0.3368], ["N", 0.8333, 1.0, 0.3368], ["N", 0.6667, 0.1667, 0.3368], ["N", 0.8333, 0.5, 0.3368], ["N", 0.0, 0.8333, 0.3368], ["N", 1.0, 0.3333, 0.3368], ["H", 0.3333, 1.0, 0.3166], ["H", 0.1667, 0.1667, 0.3166], ["H", 0.3333, 0.5, 0.3166], ["H", 0.5, 0.8333, 0.3166], ["H", 0.6667, 0.6667, 0.3166], ["H", 0.6667, 0.1667, 0.3166], ["H", 0.8333, 0.5, 0.3166], ["H", 0.0, 0.8333, 0.3166], ["H", 1.0, 0.3333, 0.3166], ["Ga", 0.9972, 0.5017, 0.9982], ["Ga", 0.1672, 0.8342, 0.0098], ["Ga", 0.0067, 0.0012, 0.9964], ["Ga", 0.1651, 0.3364, 0.9983], ["Ga", 0.3297, 0.6673, 0.0012], ["Ga", 0.3343, 0.1661, 0.9987], ["Ga", 0.4928, 0.4942, 0.9997], ["Ga", 0.6661, 0.8312, 0.0086], ["Ga", 0.5004, 0.0011, 0.9989], ["Ga", 0.6663, 0.3348, 0.9989], ["Ga", 0.8292, 0.6657, 0.9973], ["Ga", 0.8342, 0.1675, 0.9983], ["N", 0.1649, 0.6656, 0.0142], ["N", 0.3357, 0.0007, 0.0138], ["N", 0.1675, 0.1687, 0.0114], ["N", 0.3316, 0.5017, 0.0132], ["N", 0.4991, 0.835, 0.0129], ["N", 0.4994, 0.3327, 0.0126], ["N", 0.6617, 0.6612, 0.0129], ["N", 0.8369, 0.998, 0.0122], ["N", 0.6663, 0.1671, 0.0121], ["N", 0.8297, 0.5016, 0.012], ["N", 0.9975, 0.8321, 0.0125], ["N", 0.999, 0.3357, 0.0121], ["Ga", 0.1656, 0.6634, 0.0527], ["Ga", 0.3364, 0.0033, 0.0524], ["Ga", 0.1671, 0.1675, 0.0502], ["Ga", 0.3329, 0.499, 0.0512], ["Ga", 0.4978, 0.8339, 0.0522], ["Ga", 0.5005, 0.3332, 0.0509], ["Ga", 0.6659, 0.6629, 0.0519], ["Ga", 0.837, 0.0032, 0.0515], ["Ga", 0.6676, 0.1677, 0.0506], ["Ga", 0.8329, 0.4999, 0.0504], ["Ga", 0.9962, 0.8333, 0.0517], ["Ga", 0.0005, 0.334, 0.0505], ["N", 0.0, 0.5, 0.064], ["N", 0.1667, 0.8333, 0.064], ["N", 0.0, 0.0, 0.064], ["N", 0.1667, 0.3333, 0.064], ["N", 0.3333, 0.6667, 0.064], ["N", 0.3333, 0.1667, 0.064], ["N", 0.5, 0.5, 0.064], ["N", 0.6667, 0.8333, 0.064], ["N", 0.5, 0.0, 0.064], ["N", 0.6667, 0.3333, 0.064], ["N", 0.8333, 0.6667, 0.064], ["N", 0.8333, 0.1667, 0.064], ["Ga", 0.0, 0.5, 0.1027], ["Ga", 0.1667, 0.8333, 0.1027], ["Ga", 0.0, 0.0, 0.1027], ["Ga", 0.1667, 0.3333, 0.1027], ["Ga", 0.3333, 0.6667, 0.1027], ["Ga", 0.3333, 0.1667, 0.1027], ["Ga", 0.5, 0.5, 0.1027], ["Ga", 0.6667, 0.8333, 0.1027], ["Ga", 0.5, 0.0, 0.1027], ["Ga", 0.6667, 0.3333, 0.1027], ["Ga", 0.8333, 0.6667, 0.1027], ["Ga", 0.8333, 0.1667, 0.1027], ["N", 0.1667, 0.6667, 0.1154], ["N", 0.3333, 1.0, 0.1154], ["N", 0.1667, 0.1667, 0.1154], ["N", 0.3333, 0.5, 0.1154], ["N", 0.5, 0.8333, 0.1154], ["N", 0.5, 0.3333, 0.1154], ["N", 0.6667, 0.6667, 0.1154], ["N", 0.8333, 1.0, 0.1154], ["N", 0.6667, 0.1667, 0.1154], ["N", 0.8333, 0.5, 0.1154], ["N", 0.0, 0.8333, 0.1154], ["N", 1.0, 0.3333, 0.1154], ["Ga", 0.1667, 0.6667, 0.1541], ["Ga", 0.3333, 1.0, 0.1541], ["Ga", 0.1667, 0.1667, 0.1541], ["Ga", 0.3333, 0.5, 0.1541], ["Ga", 0.5, 0.8333, 0.1541], ["Ga", 0.5, 0.3333, 0.1541], ["Ga", 0.6667, 0.6667, 0.1541], ["Ga", 0.8333, 1.0, 0.1541], ["Ga", 0.6667, 0.1667, 0.1541], ["Ga", 0.8333, 0.5, 0.1541], ["Ga", 0.0, 0.8333, 0.1541], ["Ga", 1.0, 0.3333, 0.1541], ["N", 0.0, 0.5, 0.1668], ["N", 0.1667, 0.8333, 0.1668], ["N", 0.0, 0.0, 0.1668], ["N", 0.1667, 0.3333, 0.1668], ["N", 0.3333, 0.6667, 0.1668], ["N", 0.3333, 0.1667, 0.1668], ["N", 0.5, 0.5, 0.1668], ["N", 0.6667, 0.8333, 0.1668], ["N", 0.5, 0.0, 0.1668], ["N", 0.6667, 0.3333, 0.1668], ["N", 0.8333, 0.6667, 0.1668], ["N", 0.8333, 0.1667, 0.1668], ["Ga", 0.0, 0.5, 0.2055], ["Ga", 0.1667, 0.8333, 0.2055], ["Ga", 0.0, 0.0, 0.2055], ["Ga", 0.1667, 0.3333, 0.2055], ["Ga", 0.3333, 0.6667, 0.2055], ["Ga", 0.3333, 0.1667, 0.2055], ["Ga", 0.5, 0.5, 0.2055], ["Ga", 0.6667, 0.8333, 0.2055], ["Ga", 0.5, 0.0, 0.2055], ["Ga", 0.6667, 0.3333, 0.2055], ["Ga", 0.8333, 0.6667, 0.2055], ["Ga", 0.8333, 0.1667, 0.2055], ["N", 0.1667, 0.6667, 0.2181], ["N", 0.3333, 1.0, 0.2181], ["N", 0.1667, 0.1667, 0.2181], ["N", 0.3333, 0.5, 0.2181], ["N", 0.5, 0.8333, 0.2181], ["N", 0.5, 0.3333, 0.2181], ["N", 0.6667, 0.6667, 0.2181], ["N", 0.8333, 1.0, 0.2181], ["N", 0.6667, 0.1667, 0.2181], ["N", 0.8333, 0.5, 0.2181], ["N", 0.0, 0.8333, 0.2181], ["N", 1.0, 0.3333, 0.2181], ["H", 0.3333, 1.0, 0.2383], ["H", 0.1667, 0.1667, 0.2383], ["H", 0.3333, 0.5, 0.2383], ["H", 0.5, 0.8333, 0.2383], ["H", 0.6667, 0.6667, 0.2383], ["H", 0.6667, 0.1667, 0.2383], ["H", 0.8333, 0.5, 0.2383], ["H", 0.0, 0.8333, 0.2383], ["H", 1.0, 0.3333, 0.2383], ["O", 0.0233, 0.9915, 0.961], ["O", 0.491, 0.1227, 0.8174], ["Ba", 0.6633, 0.0073, 0.8141], ["O", 0.8158, 0.2705, 0.6409], ["O", 0.4027, 0.8556, 0.8422], ["O", 0.1631, 0.8679, 0.8154], ["Ta", 0.6791, 0.0962, 0.7326], ["O", 0.6535, 0.1564, 0.9186], ["Ta", 0.5281, 0.1615, 0.9427], ["O", 0.3969, 0.6696, 0.6984], ["O", 0.9091, 0.6638, 0.709], ["O", 0.1197, 0.574, 0.8311], ["O", 0.2164, 0.5045, 0.7339], ["Ta", 0.026, 0.8243, 0.7319], ["O", 0.713, 0.8103, 0.6766], ["O", 0.1959, 0.8342, 0.7301], ["O", 0.6509, 0.9753, 0.6343], ["Ta", 0.4921, 0.7944, 0.6164], ["O", 0.3722, 0.8752, 0.6338], ["O", 0.924, 0.6276, 0.85], ["O", 0.2627, 0.4769, 0.9137], ["O", 0.6665, 0.4994, 0.5778], ["O", 0.43, 0.1869, 0.9143], ["Ta", 0.0049, 0.1023, 0.7308], ["Ba", 0.1497, 0.3489, 0.8535], ["O", 0.1929, 0.3118, 0.5916], ["O", 0.9572, 0.9166, 0.7053], ["O", 0.1029, 0.2493, 0.7069], ["O", 0.3979, 0.3291, 0.8266], ["O", 0.0097, 0.0102, 0.5922], ["Ta", 0.0127, 0.6118, 0.8805], ["O", 0.1919, 0.7417, 0.8907], ["O", 0.2138, 0.8717, 0.5906], ["Ba", 0.933, 0.3394, 0.9305], ["O", 0.7639, 0.2833, 0.7394], ["O", 0.911, 0.598, 0.9103], ["O", 0.8863, 0.4953, 0.7964], ["Ta", 0.6892, 0.1418, 0.6176], ["O", 0.5435, 0.186, 0.6203], ["Ba", 0.0806, 0.7693, 0.9445], ["Ta", 0.2269, 0.4581, 0.6992], ["O", 0.4664, 0.4815, 0.9634], ["O", 0.8141, 0.1765, 0.59], ["O", 0.9267, 0.7388, 0.7616], ["Ta", 0.3497, 0.0074, 0.6123], ["O", 0.3368, 0.5023, 0.7924], ["Ta", 0.4813, 0.5595, 0.8161], ["Ta", 0.8933, 0.4413, 0.8299], ["Ta", 0.3531, 0.549, 0.9456], ["O", 0.307, 0.7615, 0.7865], ["O", 0.9767, 0.4313, 0.8747], ["Ta", 0.5355, 0.627, 0.6842], ["O", 0.3264, 0.1565, 0.5896], ["O", 0.9601, 0.5086, 0.5927], ["O", 0.374, 0.4387, 0.6824], ["Ba", 0.532, 0.1287, 0.8717], ["O", 0.5979, 0.6241, 0.7181], ["O", 0.6985, 0.3494, 0.8389], ["O", 0.9395, 0.7542, 0.6524], ["O", 0.4906, 0.9977, 0.9627], ["Ba", 0.3396, 0.0172, 0.7715], ["O", 0.5878, 0.9948, 0.7627], ["O", 0.6737, 0.5635, 0.6709], ["O", 0.5087, 0.9849, 0.5909], ["O", 0.8128, 0.0441, 0.72], ["O", 0.0026, 0.5388, 0.9638], ["Ba", 0.7687, 0.9162, 0.9428], ["O", 0.4163, 0.564, 0.8499], ["Ba", 0.2005, 0.1869, 0.931], ["O", 0.355, 0.1463, 0.964], ["O", 0.8379, 0.1482, 0.9636], ["Ba", 0.8661, 0.0778, 0.667], ["Ba", 0.1102, 0.4516, 0.6234], ["O", 0.3375, 0.6697, 0.5941], ["Ta", 0.8444, 0.9953, 0.8735], ["O", 0.3164, 0.673, 0.965], ["Ba", 0.0743, 0.4296, 0.7756], ["Ba", 0.4428, 0.7399, 0.8836], ["Ta", 0.2476, 0.7636, 0.8203], ["Ba", 0.3161, 0.8386, 0.684], ["O", 0.4781, 0.68, 0.6443], ["O", 0.6834, 0.0076, 0.8686], ["O", 0.5232, 0.6858, 0.9296], ["Ta", 0.158, 0.1458, 0.6112], ["O", 0.5932, 0.7459, 0.8053], ["O", 0.8961, 0.9796, 0.8397], ["O", 0.1077, 0.0208, 0.746], ["O", 0.0863, 0.1969, 0.6389], ["O", 0.9881, 0.1757, 0.7611], ["Ba", 0.6652, 0.5437, 0.9267], ["Ta", 0.8385, 0.7349, 0.6812], ["O", 0.6369, 0.5259, 0.8078], ["O", 0.5161, 0.2887, 0.7756], ["Ba", 0.7709, 0.504, 0.6254], ["O", 0.7884, 0.8385, 0.8943], ["O", 0.1866, 0.3692, 0.9627], ["Ta", 0.5413, 0.3112, 0.8119], ["O", 0.2377, 0.0516, 0.6341], ["O", 0.1298, 0.5013, 0.6761], ["O", 0.6257, 0.7986, 0.5921], ["O", 0.9239, 0.293, 0.8239], ["Ba", 0.4573, 0.7045, 0.7538], ["O", 0.5428, 0.0399, 0.7076], ["Ba", 0.8863, 0.7706, 0.8118], ["O", 0.8172, 0.6945, 0.9626], ["O", 0.6532, 0.3275, 0.9617], ["O", 0.9904, 0.1474, 0.8918], ["Ba", 0.7134, 0.4847, 0.7474]]}, "structure_after_r2scan": {"lattice_angstrom": [[9.567, 5.524, 0.0], [-9.567, 5.524, 0.0], [0.0, 0.0, 50.558]], "sites_fractional": [["Ga", 0.9985, 0.5018, 0.5577], ["Ga", 0.1697, 0.8326, 0.5557], ["Ga", 0.9975, 0.9973, 0.5554], ["Ga", 0.1746, 0.3319, 0.555], ["Ga", 0.3366, 0.6684, 0.5568], ["Ga", 0.3317, 0.1629, 0.553], ["Ga", 0.5177, 0.5018, 0.5546], ["Ga", 0.6641, 0.8347, 0.556], ["Ga", 0.5026, 0.0011, 0.5541], ["Ga", 0.6682, 0.3498, 0.5532], ["Ga", 0.8197, 0.6501, 0.5538], ["Ga", 0.8352, 0.1722, 0.5543], ["N", 0.1689, 0.6653, 0.5435], ["N", 0.3347, 0.9983, 0.5413], ["N", 0.1638, 0.1615, 0.5415], ["N", 0.3438, 0.5027, 0.5443], ["N", 0.4998, 0.8337, 0.542], ["N", 0.4947, 0.3292, 0.5406], ["N", 0.6691, 0.6749, 0.5411], ["N", 0.8321, 0.0011, 0.5432], ["N", 0.6669, 0.1754, 0.5428], ["N", 0.8397, 0.5, 0.5399], ["N", 0.9949, 0.8259, 0.5447], ["N", 0.0077, 0.3374, 0.5435], ["Ga", 0.1668, 0.666, 0.5047], ["Ga", 0.3337, 0.9995, 0.5033], ["Ga", 0.166, 0.1662, 0.5034], ["Ga", 0.3352, 0.5011, 0.5046], ["Ga", 0.4996, 0.8327, 0.5038], ["Ga", 0.4991, 0.3327, 0.5027], ["Ga", 0.6669, 0.6683, 0.5031], ["Ga", 0.8328, 0.9996, 0.5042], ["Ga", 0.6663, 0.168, 0.5038], ["Ga", 0.835, 0.5001, 0.5025], ["Ga", 0.9995, 0.8321, 0.5046], ["Ga", 0.0015, 0.335, 0.5045], ["N", 0.0, 0.5, 0.4909], ["N", 0.1667, 0.8333, 0.4909], ["N", 0.0, 0.0, 0.4909], ["N", 0.1667, 0.3333, 0.4909], ["N", 0.3333, 0.6667, 0.4909], ["N", 0.3333, 0.1667, 0.4909], ["N", 0.5, 0.5, 0.4909], ["N", 0.6667, 0.8333, 0.4909], ["N", 0.5, 0.0, 0.4909], ["N", 0.6667, 0.3333, 0.4909], ["N", 0.8333, 0.6667, 0.4909], ["N", 0.8333, 0.1667, 0.4909], ["Ga", 0.0, 0.5, 0.4522], ["Ga", 0.1667, 0.8333, 0.4522], ["Ga", 0.0, 0.0, 0.4522], ["Ga", 0.1667, 0.3333, 0.4522], ["Ga", 0.3333, 0.6667, 0.4522], ["Ga", 0.3333, 0.1667, 0.4522], ["Ga", 0.5, 0.5, 0.4522], ["Ga", 0.6667, 0.8333, 0.4522], ["Ga", 0.5, 0.0, 0.4522], ["Ga", 0.6667, 0.3333, 0.4522], ["Ga", 0.8333, 0.6667, 0.4522], ["Ga", 0.8333, 0.1667, 0.4522], ["N", 0.1667, 0.6667, 0.4396], ["N", 0.3333, 1.0, 0.4396], ["N", 0.1667, 0.1667, 0.4396], ["N", 0.3333, 0.5, 0.4396], ["N", 0.5, 0.8333, 0.4396], ["N", 0.5, 0.3333, 0.4396], ["N", 0.6667, 0.6667, 0.4396], ["N", 0.8333, 1.0, 0.4396], ["N", 0.6667, 0.1667, 0.4396], ["N", 0.8333, 0.5, 0.4396], ["N", 0.0, 0.8333, 0.4396], ["N", 1.0, 0.3333, 0.4396], ["Ga", 0.1667, 0.6667, 0.4009], ["Ga", 0.3333, 1.0, 0.4009], ["Ga", 0.1667, 0.1667, 0.4009], ["Ga", 0.3333, 0.5, 0.4009], ["Ga", 0.5, 0.8333, 0.4009], ["Ga", 0.5, 0.3333, 0.4009], ["Ga", 0.6667, 0.6667, 0.4009], ["Ga", 0.8333, 1.0, 0.4009], ["Ga", 0.6667, 0.1667, 0.4009], ["Ga", 0.8333, 0.5, 0.4009], ["Ga", 0.0, 0.8333, 0.4009], ["Ga", 1.0, 0.3333, 0.4009], ["N", 0.0, 0.5, 0.3882], ["N", 0.1667, 0.8333, 0.3882], ["N", 0.0, 0.0, 0.3882], ["N", 0.1667, 0.3333, 0.3882], ["N", 0.3333, 0.6667, 0.3882], ["N", 0.3333, 0.1667, 0.3882], ["N", 0.5, 0.5, 0.3882], ["N", 0.6667, 0.8333, 0.3882], ["N", 0.5, 0.0, 0.3882], ["N", 0.6667, 0.3333, 0.3882], ["N", 0.8333, 0.6667, 0.3882], ["N", 0.8333, 0.1667, 0.3882], ["Ga", 0.0, 0.5, 0.3495], ["Ga", 0.1667, 0.8333, 0.3495], ["Ga", 0.0, 0.0, 0.3495], ["Ga", 0.1667, 0.3333, 0.3495], ["Ga", 0.3333, 0.6667, 0.3495], ["Ga", 0.3333, 0.1667, 0.3495], ["Ga", 0.5, 0.5, 0.3495], ["Ga", 0.6667, 0.8333, 0.3495], ["Ga", 0.5, 0.0, 0.3495], ["Ga", 0.6667, 0.3333, 0.3495], ["Ga", 0.8333, 0.6667, 0.3495], ["Ga", 0.8333, 0.1667, 0.3495], ["N", 0.1667, 0.6667, 0.3368], ["N", 0.3333, 1.0, 0.3368], ["N", 0.1667, 0.1667, 0.3368], ["N", 0.3333, 0.5, 0.3368], ["N", 0.5, 0.8333, 0.3368], ["N", 0.5, 0.3333, 0.3368], ["N", 0.6667, 0.6667, 0.3368], ["N", 0.8333, 1.0, 0.3368], ["N", 0.6667, 0.1667, 0.3368], ["N", 0.8333, 0.5, 0.3368], ["N", 0.0, 0.8333, 0.3368], ["N", 1.0, 0.3333, 0.3368], ["H", 0.3333, 1.0, 0.3166], ["H", 0.1667, 0.1667, 0.3166], ["H", 0.3333, 0.5, 0.3166], ["H", 0.5, 0.8333, 0.3166], ["H", 0.6667, 0.6667, 0.3166], ["H", 0.6667, 0.1667, 0.3166], ["H", 0.8333, 0.5, 0.3166], ["H", 0.0, 0.8333, 0.3166], ["H", 1.0, 0.3333, 0.3166], ["Ga", 0.9966, 0.5011, 0.9978], ["Ga", 0.1672, 0.8339, 0.0091], ["Ga", 0.0061, 0.0006, 0.9966], ["Ga", 0.1651, 0.336, 0.9985], ["Ga", 0.3293, 0.6661, 0.0008], ["Ga", 0.3343, 0.1668, 0.9989], ["Ga", 0.4926, 0.4936, 0.9999], ["Ga", 0.666, 0.8312, 0.0086], ["Ga", 0.5007, 0.0011, 0.9987], ["Ga", 0.6648, 0.334, 0.9986], ["Ga", 0.8286, 0.6647, 0.9974], ["Ga", 0.8344, 0.1673, 0.998], ["N", 0.165, 0.6653, 0.0138], ["N", 0.3359, 0.0005, 0.0135], ["N", 0.1673, 0.1683, 0.0116], ["N", 0.3317, 0.5016, 0.0133], ["N", 0.4985, 0.8345, 0.0127], ["N", 0.4992, 0.3326, 0.0128], ["N", 0.6615, 0.6611, 0.013], ["N", 0.8368, 0.9981, 0.0123], ["N", 0.6663, 0.167, 0.0118], ["N", 0.8291, 0.5004, 0.0119], ["N", 0.9973, 0.8313, 0.0126], ["N", 0.9989, 0.3355, 0.012], ["Ga", 0.1655, 0.6634, 0.0523], ["Ga", 0.3363, 0.0031, 0.0521], ["Ga", 0.1671, 0.1676, 0.0502], ["Ga", 0.3328, 0.499, 0.0512], ["Ga", 0.4975, 0.8339, 0.052], ["Ga", 0.5005, 0.3331, 0.0509], ["Ga", 0.6659, 0.6628, 0.0519], ["Ga", 0.8371, 0.0033, 0.0514], ["Ga", 0.6675, 0.1678, 0.0504], ["Ga", 0.8326, 0.4995, 0.0503], ["Ga", 0.9965, 0.8332, 0.0515], ["Ga", 0.0004, 0.334, 0.0503], ["N", 0.0, 0.5, 0.064], ["N", 0.1667, 0.8333, 0.064], ["N", 0.0, 0.0, 0.064], ["N", 0.1667, 0.3333, 0.064], ["N", 0.3333, 0.6667, 0.064], ["N", 0.3333, 0.1667, 0.064], ["N", 0.5, 0.5, 0.064], ["N", 0.6667, 0.8333, 0.064], ["N", 0.5, 0.0, 0.064], ["N", 0.6667, 0.3333, 0.064], ["N", 0.8333, 0.6667, 0.064], ["N", 0.8333, 0.1667, 0.064], ["Ga", 0.0, 0.5, 0.1027], ["Ga", 0.1667, 0.8333, 0.1027], ["Ga", 0.0, 0.0, 0.1027], ["Ga", 0.1667, 0.3333, 0.1027], ["Ga", 0.3333, 0.6667, 0.1027], ["Ga", 0.3333, 0.1667, 0.1027], ["Ga", 0.5, 0.5, 0.1027], ["Ga", 0.6667, 0.8333, 0.1027], ["Ga", 0.5, 0.0, 0.1027], ["Ga", 0.6667, 0.3333, 0.1027], ["Ga", 0.8333, 0.6667, 0.1027], ["Ga", 0.8333, 0.1667, 0.1027], ["N", 0.1667, 0.6667, 0.1154], ["N", 0.3333, 1.0, 0.1154], ["N", 0.1667, 0.1667, 0.1154], ["N", 0.3333, 0.5, 0.1154], ["N", 0.5, 0.8333, 0.1154], ["N", 0.5, 0.3333, 0.1154], ["N", 0.6667, 0.6667, 0.1154], ["N", 0.8333, 1.0, 0.1154], ["N", 0.6667, 0.1667, 0.1154], ["N", 0.8333, 0.5, 0.1154], ["N", 0.0, 0.8333, 0.1154], ["N", 1.0, 0.3333, 0.1154], ["Ga", 0.1667, 0.6667, 0.1541], ["Ga", 0.3333, 1.0, 0.1541], ["Ga", 0.1667, 0.1667, 0.1541], ["Ga", 0.3333, 0.5, 0.1541], ["Ga", 0.5, 0.8333, 0.1541], ["Ga", 0.5, 0.3333, 0.1541], ["Ga", 0.6667, 0.6667, 0.1541], ["Ga", 0.8333, 1.0, 0.1541], ["Ga", 0.6667, 0.1667, 0.1541], ["Ga", 0.8333, 0.5, 0.1541], ["Ga", 0.0, 0.8333, 0.1541], ["Ga", 1.0, 0.3333, 0.1541], ["N", 0.0, 0.5, 0.1668], ["N", 0.1667, 0.8333, 0.1668], ["N", 0.0, 0.0, 0.1668], ["N", 0.1667, 0.3333, 0.1668], ["N", 0.3333, 0.6667, 0.1668], ["N", 0.3333, 0.1667, 0.1668], ["N", 0.5, 0.5, 0.1668], ["N", 0.6667, 0.8333, 0.1668], ["N", 0.5, 0.0, 0.1668], ["N", 0.6667, 0.3333, 0.1668], ["N", 0.8333, 0.6667, 0.1668], ["N", 0.8333, 0.1667, 0.1668], ["Ga", 0.0, 0.5, 0.2055], ["Ga", 0.1667, 0.8333, 0.2055], ["Ga", 0.0, 0.0, 0.2055], ["Ga", 0.1667, 0.3333, 0.2055], ["Ga", 0.3333, 0.6667, 0.2055], ["Ga", 0.3333, 0.1667, 0.2055], ["Ga", 0.5, 0.5, 0.2055], ["Ga", 0.6667, 0.8333, 0.2055], ["Ga", 0.5, 0.0, 0.2055], ["Ga", 0.6667, 0.3333, 0.2055], ["Ga", 0.8333, 0.6667, 0.2055], ["Ga", 0.8333, 0.1667, 0.2055], ["N", 0.1667, 0.6667, 0.2181], ["N", 0.3333, 1.0, 0.2181], ["N", 0.1667, 0.1667, 0.2181], ["N", 0.3333, 0.5, 0.2181], ["N", 0.5, 0.8333, 0.2181], ["N", 0.5, 0.3333, 0.2181], ["N", 0.6667, 0.6667, 0.2181], ["N", 0.8333, 1.0, 0.2181], ["N", 0.6667, 0.1667, 0.2181], ["N", 0.8333, 0.5, 0.2181], ["N", 0.0, 0.8333, 0.2181], ["N", 1.0, 0.3333, 0.2181], ["H", 0.3333, 1.0, 0.2383], ["H", 0.1667, 0.1667, 0.2383], ["H", 0.3333, 0.5, 0.2383], ["H", 0.5, 0.8333, 0.2383], ["H", 0.6667, 0.6667, 0.2383], ["H", 0.6667, 0.1667, 0.2383], ["H", 0.8333, 0.5, 0.2383], ["H", 0.0, 0.8333, 0.2383], ["H", 1.0, 0.3333, 0.2383], ["O", 0.0202, 0.9878, 0.9614], ["O", 0.5018, 0.1213, 0.8176], ["Ba", 0.6651, 0.9946, 0.8161], ["O", 0.8191, 0.2752, 0.6402], ["O", 0.3978, 0.8602, 0.8456], ["O", 0.1717, 0.8726, 0.8131], ["Ta", 0.7167, 0.1125, 0.7356], ["O", 0.6576, 0.1716, 0.9188], ["Ta", 0.522, 0.157, 0.9427], ["O", 0.4106, 0.6794, 0.6975], ["O", 0.9241, 0.6683, 0.7083], ["O", 0.1304, 0.5805, 0.8275], ["O", 0.2292, 0.5146, 0.7336], ["Ta", 0.0443, 0.8281, 0.7311], ["O", 0.7266, 0.8151, 0.6753], ["O", 0.2144, 0.8374, 0.7287], ["O", 0.6536, 0.9791, 0.6346], ["Ta", 0.4968, 0.7972, 0.6162], ["O", 0.3755, 0.8753, 0.6339], ["O", 0.933, 0.6274, 0.849], ["O", 0.2638, 0.4683, 0.9135], ["O", 0.6694, 0.5003, 0.578], ["O", 0.413, 0.1599, 0.9138], ["Ta", 0.0212, 0.1023, 0.7288], ["Ba", 0.1508, 0.3351, 0.8525], ["O", 0.2008, 0.3162, 0.5909], ["O", 0.9687, 0.9187, 0.705], ["O", 0.1247, 0.2564, 0.7069], ["O", 0.4114, 0.3275, 0.8257], ["O", 0.0147, 0.0147, 0.5921], ["Ta", 0.0106, 0.6064, 0.8807], ["O", 0.1832, 0.7389, 0.8932], ["O", 0.2148, 0.8722, 0.5906], ["Ba", 0.932, 0.3368, 0.9297], ["O", 0.8117, 0.3, 0.7431], ["O", 0.8988, 0.5735, 0.9097], ["O", 0.8907, 0.4924, 0.7951], ["Ta", 0.691, 0.1442, 0.6175], ["O", 0.5427, 0.1839, 0.6215], ["Ba", 0.0693, 0.7657, 0.9432], ["Ta", 0.2406, 0.4657, 0.6991], ["O", 0.4682, 0.4805, 0.9637], ["O", 0.815, 0.177, 0.5897], ["O", 0.9465, 0.7459, 0.7611], ["Ta", 0.3509, 0.0068, 0.6126], ["O", 0.3521, 0.4998, 0.7899], ["Ta", 0.4873, 0.5515, 0.8154], ["Ta", 0.9083, 0.4447, 0.8286], ["Ta", 0.3526, 0.5429, 0.9456], ["O", 0.35, 0.7929, 0.7886], ["O", 0.9932, 0.4351, 0.8728], ["Ta", 0.5501, 0.6359, 0.6846], ["O", 0.3323, 0.1583, 0.5894], ["O", 0.9628, 0.507, 0.5923], ["O", 0.39, 0.4476, 0.6828], ["Ba", 0.5316, 0.1166, 0.8721], ["O", 0.616, 0.6376, 0.7181], ["O", 0.714, 0.3483, 0.8389], ["O", 0.9473, 0.7546, 0.6513], ["O", 0.4929, 0.9956, 0.9623], ["Ba", 0.3605, 0.0251, 0.7701], ["O", 0.6317, 0.0026, 0.7648], ["O", 0.6853, 0.5664, 0.6712], ["O", 0.5114, 0.99, 0.5907], ["O", 0.8311, 0.0537, 0.7167], ["O", 0.0018, 0.5368, 0.9634], ["Ba", 0.7632, 0.91, 0.9436], ["O", 0.4113, 0.5561, 0.8483], ["Ba", 0.1933, 0.1793, 0.9306], ["O", 0.3543, 0.1472, 0.9642], ["O", 0.8392, 0.146, 0.9633], ["Ba", 0.8768, 0.0851, 0.6656], ["Ba", 0.1186, 0.4565, 0.6235], ["O", 0.3429, 0.6724, 0.5938], ["Ta", 0.8495, 0.982, 0.8761], ["O", 0.318, 0.6695, 0.9646], ["Ba", 0.0718, 0.4154, 0.7734], ["Ba", 0.4252, 0.7212, 0.8841], ["Ta", 0.2595, 0.7738, 0.82], ["Ba", 0.3625, 0.8762, 0.6859], ["O", 0.4878, 0.6837, 0.6433], ["O", 0.6793, 0.9787, 0.8736], ["O", 0.5214, 0.6801, 0.929], ["Ta", 0.165, 0.1505, 0.6107], ["O", 0.6026, 0.74, 0.8056], ["O", 0.896, 0.9719, 0.8415], ["O", 0.1307, 0.0266, 0.7437], ["O", 0.0968, 0.2058, 0.6383], ["O", 0.9882, 0.1612, 0.7597], ["Ba", 0.664, 0.5384, 0.927], ["Ta", 0.8503, 0.7369, 0.6806], ["O", 0.6493, 0.5251, 0.8078], ["O", 0.541, 0.2898, 0.7755], ["Ba", 0.7776, 0.5057, 0.6256], ["O", 0.8216, 0.8351, 0.8978], ["O", 0.1876, 0.3658, 0.9629], ["Ta", 0.559, 0.3111, 0.812], ["O", 0.2398, 0.0537, 0.6339], ["O", 0.1338, 0.4922, 0.6756], ["O", 0.632, 0.806, 0.5919], ["O", 0.9393, 0.2965, 0.8222], ["Ba", 0.4726, 0.7087, 0.7548], ["O", 0.5687, 0.0681, 0.7136], ["Ba", 0.8935, 0.7716, 0.8114], ["O", 0.8146, 0.6913, 0.9627], ["O", 0.6463, 0.326, 0.9618], ["O", 0.9906, 0.1456, 0.8921], ["Ba", 0.7369, 0.4886, 0.7485]]}, "definitions": "The barrier for holes is the channel's valence edge less the insulator's, and that for electrons is the insulator's conduction edge less the channel's. By our own rule, the glass's valence edge passes over one filled level for every 20 anions, which in oxides usually puts it 0.2 to 0.7 eV under the highest, and with nitrogen can put it further. Its conduction edge passes over up to as many empty levels that are spread over fewer than ten atoms.", "run_times": ["r²SCAN and HSE06 on the channel's crystal (4 atoms): 11 s on 16 vCPUs (Intel Xeon).", "melt, quench and vibrations of the glass with PET-MAD, 6 runs (99 atoms): 1,516 to 2,154 s each on 4 vCPUs (AMD EPYC).", "r²SCAN relaxation of the glass in the DFT code, 6 runs (99 atoms): 281 to 821 s each on 16 vCPUs (AMD EPYC, Intel Xeon).", "levels of the glass in the DFT code, once with HSE06 and twice with dielectric-dependent PBE0, 6 runs (99 atoms): 267 to 786 s each on 16 vCPUs (AMD EPYC, Intel Xeon).", "melt and quench of the insulator on the channel with PET-MAD, 10 runs (276 atoms): 666 to 1,344 s each on 16 vCPUs (AMD EPYC, Intel Xeon).", "r²SCAN relaxation of the stack in the DFT code, 10 runs (366 atoms): 600 to 1,036 s each on 16 vCPUs (AMD EPYC, Intel Xeon)."]}